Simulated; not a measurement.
{"formula": "Sr2Pt3Al4Si", "space_group": "P-4m2", "property": "electric field gradients and quadrupole couplings", "method": {"name": "r²SCAN", "program": "dft", "known_error": "In our tests on 74 crystals, 83 quadrupole couplings of various elements lay typically 10% from the measured ones, and within 25% four times in five, though small ones can be far off."}, "notes": ["Spin–orbit coupling is left out, which can move the gradients at and beside Pt. In our tests it moved some heavy elements' by next to nothing, and Bi's in Bi₂Se₃ by over half."], "caution": "Some of these results are doubtful; see the notes after them.", "values": {"sites": null}, "structure": {"cell": {"a": 4.325, "c": 10.547}, "sites": [["Sr", "2g", 0, 0.5, 0.2457], ["Pt", "1a", 0, 0, 0], ["Pt", "2g", 0, 0.5, 0.6268], ["Al", "1c", 0.5, 0.5, 0.5], ["Al", "1d", 0, 0, 0.5], ["Al", "2g", 0, 0.5, 0.8692], ["Si", "1b", 0.5, 0.5, 0]], "relaxed_in": "r²SCAN", "starting_structure": "a calculated one from the Alexandria database"}, "ground_state": {"method": "r²SCAN", "program": "dft", "energy_above_hull_meV_per_atom": 112, "magnetic_order": "none"}, "notes_on_the_results": {"notes": ["The gradients are for atoms at rest. Vzz is the tensor's principal value of largest size, in 10²¹ V/m², and η its asymmetry. A site's number counts its element's sites in the structure's order. None is given as a value, since a gradient at Pt didn't settle.", "The gradient at Pt1 didn't settle, since its Vzz of about −3.08 changes by 0.92 on a coarser mesh of k-points.", "At Pt2, Vzz = −12.6 along c (towards a neighbouring Al) and η = 0.11.", "By Löwdin's projections, Pt2's d orbitals hold 9.09 electrons, and dxy + dx²−y² − (dxz + dyz)/2 − dz² is +0.03, with z along the axis of Vzz. These counts move charge from anions to cations, so they compare only between sites with like neighbours, and to about 0.03 electron. A positive imbalance makes Vzz more positive, but uneven p orbitals, which aren't counted, often outweigh it.", "Vzz at other sites: Sr +2.94 (with η = 0.87, so of unsure sign), Al1 +0.05, Al2 +0.08, Al3 +1.32, Si −5.30.", "At another element's site that isn't called unsure, a coarser mesh of k-points may change the gradient by up to a quarter, or by 0.04 × 10²¹ V/m² where it is small."]}, "run_times": {"this_property": ["r²SCAN single point with electric field gradients, 2 runs (10 atoms, 800 eV cutoff): 21 s (968 k-points) and 52 s (1,960 k-points) on 16 vCPUs (AMD EPYC).", "r²SCAN single point (10 atoms, 432 k-points): 22 s on 4 vCPUs (AMD EPYC).", "Together these used 21 vCPU-minutes."]}}